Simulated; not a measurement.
{"formula": "C2H3O7PU", "space_group": "P2_1/c", "property": "one free layer's structure and bands, and the energy to peel it off the crystal", "method": {"name": "r²SCAN+rVV10, with HSE06 for the gap that is marked so", "program": "dft", "known_error": "In our tests its exfoliation energies lay within the wide scatter of measurements for three crystals and 35% under the one measurement for a fourth, the gaps of 11 monolayers were on average a fifth narrower than tunnelling spectra give on a substrate (which itself narrows them), and the ionisation energies of three dichalcogenides were within 0.15 eV of the usual values on a substrate, so that with the narrow gaps their affinities came out 0.4 to 0.6 eV too large, while wide-gap BN's ionisation energy was 1.5 eV too small. Those tests were all without HSE06."}, "notes": ["The layers touch through hydrogen atoms and may be held by hydrogen bonds, which hold none of the crystals in our tests.", "X lies along the layer's a, and Y along its b.", "The layer's other figures leave out spin–orbit coupling.", "The shortest contact between the crystal's layers is H–O.", "The layer was relaxed with about 14 Å of vacuum between its images, keeping its symmetry, and wasn't tested for distortions or unstable vibrations. Its cell is converged to about 0.3% by its stress, with any steps made between relaxations in fixed cells.", "The space group and the ground state are the bulk crystal's, as are the sizes of the errors in the later notes, though their warnings about the method hold for the layer too.", "The remaining notes are on the crystal's structure and ground state.", "Where empty 5f levels set the gap, that in r²SCAN+rVV10 can be far narrower than a hybrid functional's, and we haven't tested it against measurement.", "With spin–orbit coupling a gap in r²SCAN+rVV10 is usually too narrow, so it needn't be nearer the real one than the gap without."], "caution": "Some of these results are doubtful; see the notes after them.", "structure": {"free_layer": {"layer_group_in_its_standard_setting": "p2_111", "cell": {"a": 6.668, "b": 7.087, "gamma": 90.0}, "columns": ["element", "x", "y", "height_Å"], "atoms": [["U", 0.6506, 0.0134, -0.164], ["U", 0.3494, 0.5134, 0.164], ["H", 0.1023, 0.6767, -4.516], ["H", 0.7184, 0.4288, -2.728], ["H", 0.9512, 0.3285, -2.324], ["H", 0.0488, 0.8285, 2.324], ["H", 0.2816, 0.9288, 2.728], ["H", 0.8977, 0.1767, 4.516], ["C", 0.9654, 0.6183, -2.946], ["C", 0.8625, 0.4576, -2.244], ["C", 0.1375, 0.9576, 2.244], ["C", 0.0346, 0.1183, 2.946], ["P", 0.8149, 0.5101, -0.512], ["P", 0.1851, 0.0101, 0.512], ["O", 0.0375, 0.5661, -4.144], ["O", 0.98, 0.7765, -2.512], ["O", 0.619, 0.0525, -1.892], ["O", 0.3278, 0.4768, -1.582], ["O", 0.6713, 0.6803, -0.411], ["O", 0.9914, 0.0419, -0.235], ["O", 0.3138, 0.8474, -0.051], ["O", 0.6862, 0.3474, 0.051], ["O", 0.0086, 0.5419, 0.235], ["O", 0.3288, 0.1803, 0.411], ["O", 0.6722, 0.9768, 1.582], ["O", 0.381, 0.5525, 1.892], ["O", 0.02, 0.2766, 2.512], ["O", 0.9625, 0.0661, 4.144]], "relaxed_in": "r²SCAN+rVV10"}, "bulk_crystal": {"cell": {"a": 6.679, "b": 7.118, "c": 13.97, "beta": 103.78}, "sites": [["U", "4e", 0.1452, 0.1681, 0.2375], ["H", "4e", 0.1077, 0.6228, 0.0441], ["H", "4e", 0.3433, 0.4967, 0.0683], ["H", "4e", 0.5007, 0.6293, 0.4422], ["C", "4e", 0.2717, 0.6294, 0.0812], ["C", "4e", 0.3658, 0.7084, 0.539], ["P", "4e", 0.2924, 0.6674, 0.2105], ["O", "4e", 0.0535, 0.2036, 0.1092], ["O", "4e", 0.1552, 0.6651, 0.7247], ["O", "4e", 0.1877, 0.5017, 0.2508], ["O", "4e", 0.2258, 0.1392, 0.3668], ["O", "4e", 0.379, 0.5533, 0.5787], ["O", "4e", 0.4301, 0.7547, 0.9599], ["O", "4e", 0.4846, 0.1957, 0.2362]], "relaxed_in": "r²SCAN+rVV10", "starting_structure": "a measured one from the Crystallography Open Database"}}, "values": {"exfoliation_energy_meV_per_Å2": 32.6, "exfoliation_energy_meV_per_atom": 55, "layer_band_gap_eV": 2.41, "layer_gap_is_direct": null, "layer_least_direct_gap_eV": 2.41, "layer_least_direct_gap_at": "Γ", "layer_band_gap_hse06_eV": 4.31, "layer_band_gap_with_spin_orbit_eV": 2.23, "layer_ionisation_energy_eV": 7.0, "layer_electron_affinity_eV": 4.58, "layer_magnetic_order": "none", "layer_thickness_between_outermost_nuclei_Å": 9.03, "layer_strain_when_freed_percent": {"least": -0.4, "greatest": -0.2}, "layer_spacing_in_the_crystal_Å": 6.78, "shortest_contact_between_layers_Å": 1.59}, "ground_state": {"method": "r²SCAN+rVV10", "program": "dft", "energy_above_hull_meV_per_atom": 128, "magnetic_order": "none"}, "notes_on_the_results": {"notes": ["The layer changes its shape when it's freed, with atoms moving by up to 0.5 Å.", "The layer's gap comes out indirect, with its valence top at X and its conduction bottom at Γ, but by under 0.1 eV, too little for the method to settle.", "In HSE06, by the DFT code, at the same positions and without spin–orbit coupling, the layer's gap is 4.31 eV, direct or nearly so. Spin–orbit coupling, which is left out, may narrow this gap, as it does those of UO₃'s forms by 0.4 to 1.0 eV (Wei et al., 2025). Without it, HSE06's gaps for four of those are 0.3 to 1.3 eV wider than the measured ones. A uranyl group also absorbs light from about 2.5 eV (Skrodzki et al., 2018, Sci. Rep. 8, 11629), by an excitation within the group, which a band gap leaves out. The crystal's gap in HSE06 is 4.27 eV.", "In the DFT code's r²SCAN+rVV10, the layer's gap is 2.23 eV with spin–orbit coupling and 2.41 eV without.", "The remaining notes are on the crystal's structure and ground state.", "The ground state's band edges weren't searched for again with spin–orbit coupling, so its gap with that may be too wide."]}, "run_times": {"this_property": ["r²SCAN+rVV10 single point, 14 runs: from 14 s (28 atoms, 16 k-points, cell with vacuum) to 27 s (56 atoms, 32 k-points) on 16 vCPUs (AMD EPYC), summing to 5.0 min.", "r²SCAN+rVV10 single point (28 atoms, 9 k-points, cell with vacuum): 27 s on 4 vCPUs (Intel Xeon).", "r²SCAN+rVV10 relaxation in a fixed cell, 7 runs: from 28 s (28 atoms, 16 k-points, cell with vacuum, 8 steps) to 78 s (56 atoms, 32 k-points, 13 steps) on 16 vCPUs (AMD EPYC), summing to 5.9 min.", "r²SCAN+rVV10 single point with band energies, 4 runs (28 atoms, cell with vacuum): from 24 s (16 k-points, bands at 20 k-points) to 44 s (16 k-points, bands at 48 k-points) on 16 vCPUs (AMD EPYC), summing to 2.2 min.", "HSE06 single point with band energies (28 atoms, 9 k-points, bands at 2 k-points, cell with vacuum): 3.9 min on 32 vCPUs (AMD EPYC).", "HSE06 single point (56 atoms, 16 k-points): 3.7 min on 32 vCPUs (AMD EPYC).", "r²SCAN+rVV10+SOC single point with band energies, 2 runs (28 atoms, 9 k-points, cell with vacuum): 45 s (bands at 14 k-points) and 49 s (with a search for the band edges over many further k-points) on 16 vCPUs (AMD EPYC).", "Together these used 8.0 vCPU-hours."]}}